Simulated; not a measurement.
{"material": "amorphous SiO₂/largely crystalline HfO₂ with an oxide layer of 75% Nb and 25% Mg", "family": "dipole layers between amorphous silica and largely crystalline hafnia", "design": {"dopant": "Mg", "codopant": "Nb", "share": 75}, "added_cations_1e14_per_cm2": {"Mg": 1.81, "Nb": 5.44}, "method": "Learned potentials made this structure. NEP89 quenched the two films, and PET-MAD relaxed them, and then, with every mass set to 25 u, melted the middle of the stack at 5000 K, held it at 3200 K for 4.5 ps, cooled it to 1400 K in 9 ps and then to 100 K, and relaxed it. r²SCAN at 500 eV (PAW, Γ point, dipole correction) then relaxed it for up to 12 steps, towards 0.12 eV/Å. Atoms tagged 0 stayed where the potentials put them, and those tagged 2 moved as one body. The undoped stacks' and crystalline oxides' values were calculated beforehand in the DFT code, with the same PAW files. A threshold shift is the vacuum step of a blank, which is the same stack with a layer of HfO₂, less this stack's.", "check_against_measurements": "This method missed its check: for six elements, differences between mean shifts were 0.32 V off, where 0.25 was allowed and predicting no change gives 0.44. That supports a large change's direction, and not its size. The other quantities are unchecked. No measured shift was compared for Nb.", "limits": "There is no silicon channel, gate metal or fixed charge, and the layer was put at the interface by hand. The potentials have no explicit long-range electrostatics. PET-MAD's energies favour large dipoles more than r²SCAN's do, so it probably exaggerates differences between layers. The slab's free faces can set its gap. The melt's height is fixed by an assumed volume for each oxide, which the added thickness mostly repeats.", "note": "This is one small glass. Its step scatters from glass to glass by 0.6 to 1.2 V, depending on the layer, so only the mean of many is a prediction. A state's shares are as the DFT code divides it among the atoms, and another division would give other shares.", "zero_of_the_shifts": "The blank only adds HfO₂ to HfO₂, which should shift nothing, yet its vacuum step lies 0.26 ± 0.05 V from that of the stack with no layer, for an unknown cause. So the zero of these shifts is unsure by about that much, and those from the blank were mostly more negative than the measured ones. This layer's mean shift is negative from the blank and positive from the stack with no layer, so the calculation doesn't show which way it moves a threshold.", "threshold_shift_of_all_cells_V": {"mean": -0.23, "standard_error": 0.07, "cells": 128, "mean_from_the_stack_with_no_layer": 0.035}, "r2SCAN": {"vacuum_step_hafnia_less_silica_eV": -2.403, "slab_gap_eV": 2.747, "highest_filled_state_shares": {"Si": 0.04, "O": 0.94, "Hf": 0.0, "Nb": 0.0, "Mg": 0.01}, "lowest_empty_state_shares": {"Si": 0.0, "O": 0.32, "Hf": 0.04, "Nb": 0.63, "Mg": 0.0}, "threshold_shift_V": 0.486, "largest_force_left_eV_per_angstrom": 0.097, "dopants": {"Mg": {"effective_coordination_number": 4.03, "oxygen_bond_angstrom": 1.976, "share_of_its_oxygens_on_Si": 0.43, "share_of_its_oxygens_on_Hf": 0.29}, "Nb": {"effective_coordination_number": 4.89, "oxygen_bond_angstrom": 1.934, "share_of_its_oxygens_on_Si": 0.12, "share_of_its_oxygens_on_Hf": 0.69}}, "Si_O_Si_bridges": 45, "oxygens_on_one_Si": 6, "O_O_bonds": 0}, "structure_from_the_learned_potentials": {"cell_angstrom": [10.5, 10.5, 29.0], "elements": "Si Si O O Si O Si O O O O O Si O O O Si O O O O Si O O Si O O O O O Si O O O O O O Si O O Si O O O Si O O O O O O Si O Si O O O Si O Si Si O Si Si Si Si Si O Si O Si O O O O Hf O Hf O O Hf O O Hf Hf Hf O Hf Hf O Hf O O O O O O O O Hf Hf O O O Hf Hf O Hf O O O O O Hf O O Hf Hf O O O Hf O O O O O Hf O O O Hf Hf O O O O Hf Hf Hf O O O O O O Nb Nb Nb O O O Nb Mg O O Mg O Nb O O Nb O O O O O O O", "tags": "1110110010101001010011110011100110001110111001110010000001111010000001102221222211111211211112222121222122122211211222111121112111222122112121211111111111111111111111111", "positions_angstrom": [[8.401, 8.2, 14.296], [8.686, 4.802, 10.04], [9.665, 7.921, 9.666], [8.092, 8.083, 7.61], [0.155, 2.755, 8.96], [3.697, 0.472, 10.609], [3.524, 4.917, 7.636], [3.116, 3.634, 6.691], [0.688, 7.362, 11.629], [4.098, 6.416, 5.144], [5.388, 6.089, 16.82], [0.769, 2.7, 5.715], [10.152, 6.339, 12.364], [2.774, 8.664, 6.114], [2.64, 6.227, 7.277], [7.724, 1.478, 9.472], [5.498, 5.743, 5.776], [10.121, 4.096, 9.754], [1.29, 6.825, 5.188], [4.812, 10.078, 5.708], [4.125, 8.371, 10.287], [3.115, 4.403, 10.727], [9.054, 5.785, 11.308], [4.053, 3.146, 11.212], [6.309, 0.128, 5.902], [5.06, 5.32, 7.282], [1.686, 4.059, 11.248], [3.588, 5.882, 11.212], [3.288, 4.484, 9.128], [6.863, 2.955, 7.345], [2.055, 2.389, 6.671], [5.169, 2.02, 9.091], [1.697, 9.169, 9.863], [10.346, 6.828, 7.529], [1.585, 2.335, 8.229], [8.13, 5.674, 8.623], [8.665, 1.535, 11.889], [7.507, 2.123, 10.951], [6.061, 1.633, 11.503], [6.619, 6.899, 5.72], [10.142, 0.957, 11.484], [10.5, 1.537, 10.007], [6.072, 6.744, 11.491], [3.594, 10.123, 8.143], [2.75, 7.057, 5.883], [7.076, 8.36, 13.389], [6.378, 5.982, 14.234], [4.49, 7.658, 12.979], [6.418, 1.572, 5.143], [9.166, 7.465, 5.288], [7.604, 3.74, 10.639], [3.431, 10.082, 6.536], [10.021, 4.987, 5.778], [7.791, 7.989, 6.003], [2.642, 0.963, 6.173], [6.151, 4.342, 5.169], [6.517, 0.387, 7.487], [0.34, 8.583, 10.583], [5.385, 0.061, 16.307], [3.268, 9.659, 9.705], [4.678, 1.788, 10.626], [9.66, 3.036, 7.698], [6.06, 7.12, 13.114], [9.029, 7.041, 8.449], [10.364, 6.546, 5.918], [6.956, 3.012, 5.712], [6.589, 1.735, 8.372], [8.534, 3.008, 5.316], [9.867, 3.431, 6.123], [0.595, 1.479, 12.669], [4.471, 7.2, 11.369], [7.341, 9.453, 5.45], [5.915, 7.516, 23.851], [8.308, 9.264, 21.844], [3.108, 0.515, 23.799], [0.321, 3.869, 18.65], [5.586, 2.265, 22.04], [9.724, 0.511, 22.329], [5.915, 0.516, 23.851], [3.058, 9.266, 21.842], [8.186, 9.43, 19.739], [0.444, 5.853, 18.912], [1.412, 9.187, 18.086], [8.205, 2.117, 19.677], [5.373, 4.448, 18.409], [7.059, 9.264, 23.429], [9.078, 7.543, 19.933], [3.174, 2.288, 19.708], [4.473, 7.515, 22.324], [7.043, 3.689, 19.302], [0.604, 0.596, 18.194], [9.596, 0.466, 20.148], [2.835, 10.325, 14.382], [5.586, 5.764, 22.039], [3.057, 2.266, 21.842], [0.666, 0.512, 23.855], [3.057, 5.768, 21.842], [1.785, 4.003, 20.027], [8.356, 4.016, 23.803], [7.966, 5.629, 19.664], [1.811, 5.762, 23.429], [5.915, 4.016, 23.853], [0.336, 9.264, 22.041], [2.321, 5.64, 15.115], [7.06, 5.764, 23.43], [1.81, 2.263, 23.429], [7.917, 7.567, 15.728], [7.06, 2.264, 23.43], [0.665, 4.013, 23.857], [3.106, 4.015, 23.798], [3.843, 7.604, 20.247], [1.871, 0.508, 19.811], [8.307, 2.266, 21.845], [2.301, 6.042, 19.95], [7.294, 1.146, 17.693], [3.107, 7.516, 23.8], [9.723, 7.513, 22.33], [4.474, 4.016, 22.325], [9.466, 7.212, 13.575], [4.728, 2.178, 18.222], [4.286, 4.018, 20.125], [0.029, 7.728, 18.306], [0.335, 5.763, 22.043], [8.912, 4.992, 15.226], [2.531, 0.77, 16.78], [7.688, 1.56, 15.104], [0.335, 2.263, 22.044], [8.693, 0.255, 16.18], [3.54, 8.06, 15.798], [4.274, 0.442, 20.213], [0.667, 7.513, 23.854], [1.812, 9.262, 23.428], [9.723, 4.013, 22.33], [2.832, 6.561, 18.068], [8.356, 7.515, 23.804], [8.356, 0.514, 23.802], [1.734, 2.747, 14.736], [5.596, 0.132, 18.605], [4.475, 0.516, 22.326], [6.181, 2.069, 16.17], [5.585, 9.266, 22.039], [6.644, 8.973, 18.678], [8.307, 5.767, 21.844], [9.359, 9.548, 17.952], [10.183, 9.833, 11.391], [4.337, 2.366, 15.354], [7.405, 5.722, 15.984], [3.631, 9.931, 15.934], [2.815, 9.198, 19.688], [0.055, 0.781, 16.153], [3.908, 9.459, 18.174], [6.122, 6.017, 19.385], [0.362, 5.545, 15.351], [1.096, 0.795, 14.417], [0.217, 7.078, 16.36], [8.359, 5.843, 17.724], [1.164, 3.367, 12.883], [1.767, 2.45, 18.141], [2.778, 2.72, 16.248], [0.33, 5.178, 13.321], [9.686, 2.182, 18.272], [3.565, 6.29, 16.423], [9.392, 3.978, 20.176], [0.622, 4.272, 16.65], [9.074, 9.602, 14.639], [1.332, 7.834, 20.06], [3.548, 4.274, 17.133], [6.954, 0.587, 20.141], [6.57, 3.949, 16.659]]}, "structure_after_r2SCAN": {"cell_angstrom": [10.5, 10.5, 29.0], "elements": "Si Si O O Si O Si O O O O O Si O O O Si O O O O Si O O Si O O O O O Si O O O O O O Si O O Si O O O Si O O O O O O Si O Si O O O Si O Si Si O Si Si Si Si Si O Si O Si O O O O Hf O Hf O O Hf O O Hf Hf Hf O Hf Hf O Hf O O O O O O O O Hf Hf O O O Hf Hf O Hf O O O O O Hf O O Hf Hf O O O Hf O O O O O Hf O O O Hf Hf O O O O Hf Hf Hf O O O O O O Nb Nb Nb O O O Nb Mg O O Mg O Nb O O Nb O O O O O O O", "tags": "1110110010101001010011110011100110001110111001110010000001111010000001102221222211111211211112222121222122122211211222111121112111222122112121211111111111111111111111111", "positions_angstrom": [[8.516, 8.5, 14.009], [8.646, 4.817, 10.034], [9.636, 7.993, 9.632], [8.092, 8.083, 7.61], [0.147, 2.755, 8.956], [3.703, 0.462, 10.613], [3.524, 4.917, 7.636], [3.116, 3.634, 6.691], [0.744, 7.422, 11.489], [4.098, 6.416, 5.144], [5.419, 6.598, 16.415], [0.769, 2.7, 5.715], [10.174, 6.46, 12.226], [2.774, 8.664, 6.114], [2.64, 6.227, 7.277], [7.721, 1.519, 9.481], [5.498, 5.743, 5.776], [10.059, 4.06, 9.791], [1.29, 6.825, 5.188], [4.812, 10.078, 5.708], [4.044, 8.352, 10.203], [3.139, 4.431, 10.721], [9.018, 5.875, 11.26], [4.005, 3.132, 11.222], [6.309, 0.128, 5.902], [5.06, 5.32, 7.282], [1.664, 4.158, 11.135], [3.641, 5.873, 11.295], [3.367, 4.524, 9.142], [6.863, 2.955, 7.345], [2.055, 2.389, 6.671], [5.169, 2.026, 9.098], [1.657, 9.282, 9.794], [10.346, 6.828, 7.529], [1.585, 2.335, 8.229], [8.13, 5.674, 8.623], [8.642, 1.561, 11.88], [7.48, 2.158, 10.955], [6.041, 1.651, 11.508], [6.619, 6.899, 5.72], [10.116, 0.992, 11.467], [10.484, 1.52, 9.978], [6.116, 6.814, 11.215], [3.594, 10.123, 8.143], [2.75, 7.057, 5.883], [7.334, 8.509, 12.91], [6.648, 6.206, 13.945], [4.689, 7.778, 12.836], [6.418, 1.572, 5.143], [9.166, 7.465, 5.288], [7.564, 3.782, 10.68], [3.431, 10.082, 6.536], [10.021, 4.987, 5.778], [7.791, 7.989, 6.003], [2.642, 0.963, 6.173], [6.151, 4.342, 5.169], [6.517, 0.387, 7.487], [0.327, 8.67, 10.506], [5.428, 0.492, 16.168], [3.244, 9.689, 9.678], [4.662, 1.792, 10.625], [9.66, 3.036, 7.698], [6.275, 7.285, 12.79], [9.029, 7.041, 8.449], [10.364, 6.546, 5.918], [6.956, 3.012, 5.712], [6.589, 1.735, 8.372], [8.534, 3.008, 5.316], [9.867, 3.431, 6.123], [0.568, 1.598, 12.608], [4.495, 7.22, 11.267], [7.341, 9.453, 5.45], [5.784, 8.071, 23.62], [8.176, 9.82, 21.613], [2.976, 1.07, 23.568], [0.261, 4.386, 18.416], [5.455, 2.821, 21.809], [9.593, 1.067, 22.098], [5.783, 1.071, 23.62], [2.927, 9.822, 21.611], [8.08, 9.951, 19.522], [0.466, 6.361, 18.644], [1.253, 9.677, 17.896], [8.109, 2.654, 19.419], [5.272, 4.966, 18.164], [6.928, 9.82, 23.198], [8.99, 8.06, 19.752], [3.069, 2.793, 19.479], [4.342, 8.071, 22.093], [6.919, 4.224, 19.101], [0.469, 1.091, 17.961], [9.486, 0.996, 19.903], [2.899, 10.734, 14.135], [5.455, 6.32, 21.808], [2.926, 2.822, 21.611], [0.534, 1.067, 23.624], [2.926, 6.324, 21.611], [1.689, 4.484, 19.799], [8.224, 4.572, 23.572], [7.844, 6.156, 19.451], [1.679, 6.318, 23.198], [5.783, 4.572, 23.622], [0.204, 9.819, 21.81], [2.3, 6.195, 14.841], [6.929, 6.32, 23.198], [1.679, 2.818, 23.198], [7.89, 8.015, 15.441], [6.928, 2.82, 23.199], [0.534, 4.569, 23.626], [2.974, 4.57, 23.566], [3.772, 8.178, 20.024], [1.758, 1.034, 19.574], [8.176, 2.822, 21.614], [2.282, 6.526, 19.68], [7.235, 1.674, 17.501], [2.976, 8.071, 23.569], [9.592, 8.068, 22.098], [4.343, 4.572, 22.094], [9.638, 7.416, 13.495], [4.582, 2.676, 17.991], [4.158, 4.591, 19.863], [-0.112, 8.186, 18.07], [0.204, 6.319, 21.812], [8.964, 5.353, 15.168], [2.314, 1.187, 16.467], [7.588, 1.881, 14.85], [0.203, 2.819, 21.813], [8.546, 0.509, 15.888], [3.494, 8.605, 15.663], [4.168, 0.996, 20.005], [0.536, 8.068, 23.623], [1.68, 9.817, 23.197], [9.592, 4.568, 22.099], [2.988, 6.944, 17.856], [8.225, 8.071, 23.573], [8.225, 1.069, 23.571], [1.676, 3.11, 14.568], [5.503, 0.649, 18.419], [4.343, 1.072, 22.095], [6.16, 2.514, 15.943], [5.454, 9.821, 21.808], [6.514, 9.473, 18.511], [8.176, 6.323, 21.613], [9.204, 10.005, 17.724], [10.17, 9.866, 11.396], [4.263, 2.632, 15.175], [7.428, 6.129, 15.78], [3.632, 10.475, 15.735], [2.671, 9.709, 19.462], [-0.169, 1.2, 15.953], [3.765, 10.04, 17.952], [6.012, 6.554, 19.07], [0.383, 6.018, 15.13], [1.108, 1.104, 14.389], [0.19, 7.565, 16.145], [8.379, 6.427, 17.557], [1.024, 3.508, 12.732], [1.709, 2.93, 17.888], [2.726, 3.179, 16.051], [0.316, 5.324, 13.2], [9.626, 2.728, 18.067], [3.59, 6.802, 16.125], [9.29, 4.542, 19.932], [0.725, 4.769, 16.443], [9.121, 9.942, 14.319], [1.27, 8.306, 19.824], [3.582, 4.762, 16.756], [6.862, 1.127, 19.923], [6.554, 4.408, 16.464]]}, "run_times": ["melt and quench of 2 cells with the learned potential PET-MAD, 64 runs (169 atoms): 3,470 to 7,090 s each on 4 vCPUs (AMD EPYC, Intel Xeon).", "r²SCAN relaxation, 128 runs (169 atoms): 114 to 1,054 s each on 16 vCPUs (AMD EPYC, Intel Xeon).", "HSE06 single point, 4 runs (169 atoms): 475 to 845 s each on 16 vCPUs (AMD EPYC, Intel Xeon)."]}